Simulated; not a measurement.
{"formula": "SrFe5P3", "space_group": "Cmcm", "property": "orbital make-up of the electronic states", "method": {"name": "r²SCAN, with Löwdin's projections of the states", "program": "our DFT code", "known_error": "In our tests on 61 crystals, our DFT code and VASP agreed within 0.05 eV on a centre and 1 point on a share nine times in ten, but another choice of orbitals often changes a share by 10 to 60% of itself, and typically moves a centre by 0.1 eV, or by 0.3 for an early metal's d and 0.7 for a metal's p."}, "notes": ["Our DFT code projects the states on free atoms' orbitals, made orthogonal by Löwdin's method, and our own script averages over energy, so counts and shares are approximate.", "A shell's centre is the mean energy of the middle 80% of its filled states, over all its element's atoms, and its marks are the means around their 10% and 90% points. Its count includes its share of the bonds, so a formally empty shell has one too.", "Energies are from the Fermi level, and states are counted down to −12 eV, or −17 for P 3p. A shell may have gaps between its marks, so its centre is a mean and needn't be a level. Weight in a distant band can pull a mark far out, and the centre too.", "Densities of states are of both spins, and are converged to about 5%, except beside narrow peaks and in dips. Those at the Fermi level are averaged over about 0.1 eV, so beside a steep edge they take in its tail.", "The rest of the states lies in shells that aren't named, such as most elements' outer s, or in no orbital, as between the atoms. Most metals' empty p shells aren't projected on, so their neighbours' counts and shares take in part of that weight.", "The empty d shell of Sr is projected on for the shares, and not for the counts.", "The d shell of Sr is wide enough to take in part of the neighbours' states, so its weight at the Fermi level can be too high.", "The remaining notes are on the crystal's structure and ground state.", "r²SCAN puts the magnetic metals Cr, Fe and Co too low in energy beside many of their compounds, so one that has been made can seem unstable, most of all where that element is among its competing phases.", "r²SCAN can give a metal moments that are too large, or that the real one lacks, and can choose the wrong order."], "values": {"filled_shells": {"Fe 3d": {"electrons_per_atom": 6.8, "centre_eV": -2.93, "lower_mark_eV": -5.3, "upper_mark_eV": -0.9}, "P 3p": {"electrons_per_atom": 4.1, "centre_eV": -4.67, "lower_mark_eV": -6.8, "upper_mark_eV": -1.5}}, "states_at_the_fermi_level_per_eV_per_atom": 0.5, "mean_states_per_eV_per_atom_in_ranges_from_the_fermi_level": {"−1.5 to 0 eV": 0.66, "−0.3 to 0 eV": 0.5, "0 to 0.3 eV": 0.49, "0 to 1.5 eV": 0.82}, "shares_at_the_fermi_level_percent": {"Fe 3d": 70, "P 3p": 18, "Sr 4d": 4, "the rest": 8}, "states_at_the_fermi_level_per_eV_per_atom_of_its_element": {"Sr 4d": 0.2, "Fe 3d": 0.63, "P 3p": 0.27}}, "structure": {"cell": {"a": 3.65, "b": 12.013, "c": 11.929}, "sites": [["Sr", "4c", 0, 0.1599, 0.25], ["Fe", "4a", 0, 0, 0], ["Fe", "8f", 0, 0.1886, 0.5643], ["Fe", "8f", 0, 0.4444, 0.1438], ["P", "4c", 0, 0.8771, 0.25], ["P", "8f", 0, 0.3769, 0.5472]], "relaxed_in": "r²SCAN", "starting_structure": "a guess, made by putting other elements into another crystal's structure, and relaxing or resizing it with learned potentials"}, "ground_state": {"method": "r²SCAN", "program": "our DFT code", "energy_above_hull_meV_per_atom": 61, "magnetic_order": "antiferromagnetic"}, "notes_on_the_results": {"notes": ["Within 1.5 eV of the Fermi level the density of states, per eV and atom and averaged over about 0.1 eV, is highest (1.21) at +1.05 eV. Within 1.5 eV of the Fermi level it is lowest (0.43) at +0.15 eV."]}, "run_times": {"this_property": ["Our DFT code, r²SCAN single point with density of states, 2 runs (36 atoms, 90 k-points, 648-point k-mesh for the density of states, spin-polarised): 5.9 to 13 min each on 16 vCPUs (Intel Xeon).", "Of these, the runs added for the analysis of the shells (methods run: r²SCAN) used 3.5 vCPU-hours.", "Of these, the runs added for the analysis of the Fermi level (methods run: r²SCAN) used 95 vCPU-minutes.", "A calculation may also rest on runs that weren't added for it."]}}